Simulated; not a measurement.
{"formula": "YBi15Ti12O48", "space_group": "P1", "property": "refractive index and optical absorption", "method": {"name": "r²SCAN by independent particles, moved to HSE06's gap, without excitons, local fields, phonons or spin–orbit coupling", "program": "dft", "known_error": "In our tests on 54 crystals with direct gaps over 1.2 eV, it missed the refractive index measured below the gap by 3% on average, while Abbe numbers were about a quarter too high, and absorption near the edge was often only half the measured."}, "notes": ["If p, d or f levels of Bi form a band edge, spin–orbit coupling mixes them, which can brighten a weak or forbidden transition, though not one that parity forbids, and can shrink the spread between polarisations.", "The onsets share the error of HSE06's gap. In our tests on 25 oxides of early transition metals to which it gave 2 to 4 eV, HSE06 missed the measured gap, mostly an edge of absorption, by 0.4 eV on average, and was usually too wide.", "Coordinates of k are in the reciprocal axes of the conventional cell."], "caution": "Some of these results are doubtful; see the notes after them.", "structure": {"cell": {"a": 5.445, "b": 10.781, "c": 16.84, "alpha": 89.95, "beta": 80.67, "gamma": 89.8}, "sites": [["Y", "1a", 0.0012, -0.0064, -0.0075], ["Bi", "1a", 0.1114, 0.4925, 0.7331], ["Bi", "1a", 0.1144, 0.9955, 0.7334], ["Bi", "1a", 0.2552, 0.5075, 0.4385], ["Bi", "1a", 0.2554, 0.0065, 0.4382], ["Bi", "1a", 0.3197, 0.2587, 0.2848], ["Bi", "1a", 0.3225, 0.7596, 0.2838], ["Bi", "1a", 0.4934, 0.2493, 0.0003], ["Bi", "1a", 0.4933, 0.7513, 0.9985], ["Bi", "1a", 0.6131, 0.2521, 0.7324], ["Bi", "1a", 0.6162, 0.7514, 0.7327], ["Bi", "1a", 0.7532, 0.2376, 0.4389], ["Bi", "1a", 0.7553, 0.7384, 0.4383], ["Bi", "1a", 0.8217, 0.4856, 0.285], ["Bi", "1a", 0.8219, 0.9869, 0.2837], ["Bi", "1a", 0.9897, 0.4969, 0.0021], ["Ti", "1a", 0.0927, 0.7451, 0.872], ["Ti", "1a", 0.096, 0.2458, 0.872], ["Ti", "1a", 0.2255, 0.7469, 0.6086], ["Ti", "1a", 0.2243, 0.2459, 0.6083], ["Ti", "1a", 0.4726, 0.5008, 0.1222], ["Ti", "1a", 0.4832, 1.0006, 0.119], ["Ti", "1a", 0.5912, 0.5004, 0.8715], ["Ti", "1a", 0.5963, 1.0028, 0.8734], ["Ti", "1a", 0.7235, 0.5, 0.609], ["Ti", "1a", 0.7259, 0.9996, 0.6078], ["Ti", "1a", 0.9751, 0.2421, 0.1224], ["Ti", "1a", 0.9762, 0.7498, 0.1194], ["O", "1a", 0.0104, 0.389, 0.6244], ["O", "1a", 0.011, 0.8887, 0.6254], ["O", "1a", 0.0608, 0.1275, 0.3642], ["O", "1a", 0.06, 0.6277, 0.3638], ["O", "1a", 0.0605, 0.3773, 0.3649], ["O", "1a", 0.0615, 0.8775, 0.3635], ["O", "1a", 0.0845, 0.7103, 0.988], ["O", "1a", 0.0923, 0.2042, 0.9874], ["O", "1a", 0.1982, 0.7862, 0.7587], ["O", "1a", 0.1953, 0.277, 0.7554], ["O", "1a", 0.2346, 0.8938, 0.0806], ["O", "1a", 0.2339, 0.3905, 0.0889], ["O", "1a", 0.3007, 0.1507, 0.1174], ["O", "1a", 0.296, 0.6509, 0.1171], ["O", "1a", 0.2798, 0.7246, 0.505], ["O", "1a", 0.2809, 0.2238, 0.5046], ["O", "1a", 0.4229, 0.6482, 0.8572], ["O", "1a", 0.4335, 0.1474, 0.8556], ["O", "1a", 0.3236, 0.8983, 0.8997], ["O", "1a", 0.3347, 0.3903, 0.8888], ["O", "1a", 0.4356, 0.9641, 0.2242], ["O", "1a", 0.4332, 0.4687, 0.2273], ["O", "1a", 0.4545, 0.6172, 0.6463], ["O", "1a", 0.4582, 0.1165, 0.644], ["O", "1a", 0.5093, 0.3588, 0.6242], ["O", "1a", 0.512, 0.8577, 0.6249], ["O", "1a", 0.5594, 0.1181, 0.3643], ["O", "1a", 0.5606, 0.3689, 0.3648], ["O", "1a", 0.5609, 0.6183, 0.3643], ["O", "1a", 0.5611, 0.8686, 0.3633], ["O", "1a", 0.5904, 0.0411, 0.9883], ["O", "1a", 0.5855, 0.5324, 0.9872], ["O", "1a", 0.6951, 0.4669, 0.7557], ["O", "1a", 0.6983, 0.965, 0.7589], ["O", "1a", 0.7388, 0.86, 0.0838], ["O", "1a", 0.7379, 0.3578, 0.0887], ["O", "1a", 0.798, 0.0971, 0.1174], ["O", "1a", 0.7956, 0.6, 0.1159], ["O", "1a", 0.7798, 0.0209, 0.504], ["O", "1a", 0.7786, 0.5243, 0.5055], ["O", "1a", 0.9197, 0.6058, 0.8548], ["O", "1a", 0.9347, 0.0967, 0.8604], ["O", "1a", 0.8386, 0.3565, 0.8886], ["O", "1a", 0.8363, 0.8604, 0.897], ["O", "1a", 0.9352, 0.2765, 0.2279], ["O", "1a", 0.9364, 0.7833, 0.2246], ["O", "1a", 0.9568, 0.6307, 0.6457], ["O", "1a", 0.9555, 0.1299, 0.6437]], "relaxed_in": "r²SCAN", "starting_structure": "a guess, made by putting other elements into another crystal's structure, and relaxing or resizing it with learned potentials"}, "values": {"refractive_index_at_long_wavelengths": 2.36, "electronic_permittivity": 5.57, "refractive_index_at_589_nm": 2.44, "refractive_index_at_589_nm_by_polarisation": {"at 5° from a": 2.42, "nearly perpendicular to the ab plane": 2.43, "along b": 2.48}, "birefringence_at_long_wavelengths": 0.05, "birefringence_at_589_nm": 0.06, "abbe_number": 23, "onset_of_direct_absorption_at_1_per_μm_eV": 4.2, "onset_above_band_gap_eV": 0.46, "onset_of_direct_absorption_at_10_per_μm_eV": 4.62, "direct_absorption_at_589_nm_per_μm": 0, "efficiency_of_an_ideal_solar_cell_0.5_μm_thick_by_direct_absorption_percent": 0.0}, "ground_state": {"method": "r²SCAN", "program": "dft", "energy_above_hull_meV_per_atom": 0, "magnetic_order": "none"}, "notes_on_the_results": {"notes": ["Every transition is moved up by 1.10 eV, which makes the least direct gap 3.90 eV, as in HSE06. The band gap in HSE06 is 3.74 eV, and without phonons nothing is absorbed between the two. The calculated cell is nearly 2 copies of a smaller one, whose bands it folds together, so the least direct gap here may be an indirect gap of that smaller cell.", "The transition across r²SCAN's least direct gap, at a point near k = (0, 0.19, −0.09) in this cell's folded zone, is forbidden or nearly so: its Kane energy 2|p|²/m is under 0.01 eV. The first transition at that point whose mean Kane energy is 1 eV or more lies 1.17 eV higher.", "Direct absorption that is under 1 per μm, but can still matter in a thick piece, begins at the least direct gap of 3.90 eV.", "Some polarisation reaches 1 per μm at 4.09 eV, and at 4.31 eV all of them do, a spread of 0.21 eV. The first polarisation lies at 4° from b and the last at 20° from c, 81° apart.", "Up to 11 eV, the mean ε₂, smoothed by 0.1 eV, has peaks of 8.5 at 6.1 eV and 8.8 at 7.8 eV.", "Spin–orbit coupling, which is left out, narrows the band gap by 0.40 eV, and may move the onsets by as much.", "The remaining notes are on the crystal's structure and ground state.", "The crystal's relaxation moved far from the starting structure.", "Without spin–orbit coupling, a wide gap in r²SCAN of an oxide of Bi is typically within about 10% of the measured edge of absorption."]}, "run_times": {"this_property": ["HSE06 single point with band energies (76 atoms, 6 k-points, bands at 7 k-points): 3.0 min on 32 vCPUs (Intel Xeon).", "r²SCAN single point with independent-particle optics (76 atoms, 20 k-points, 613 bands, k·p interpolation between the k-points): 11 min on 16 vCPUs (Intel Xeon).", "r²SCAN single point with independent-particle optics (76 atoms, 20 k-points, 1 k-point for the optics, 180 empty bands): 5.5 min on 16 vCPUs (Intel Xeon).", "Together these used 5.9 vCPU-hours."]}}